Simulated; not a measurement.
{"material": "amorphous Si₄₈Te₅₂", "nominal_atomic_percent": {"Si": 48.0, "Te": 52.0}, "how_its_cells_were_made": "A learned potential (a NEP) cooled 6 melts of about 100 atoms (starting temperature 1200 K) at 0.7 K/ps, under 0.3 GPa, and another, PET-MAD, annealed them. VASP, in r²SCAN+rVV10 without spin, then relaxed each glass's atoms and volume at 0 K. The melts were cooled under a load, which was chosen to bring six trial glasses near their measured densities. So fast a quench leaves more disorder than a real glass has, and the composition may really crystallise or unmix.", "cell": "Number 4 of 6. One cell's values scatter about the glass's.", "atoms_in_the_cell": {"Si": 48, "Te": 52}, "structure": {"method": "A learned potential's quench, last relaxed in r²SCAN+rVV10 by our DFT code.", "cubic_cell_side_angstrom": 14.834, "positions_angstrom": {"Si": [[5.67, 0.16, 0.89], [6.83, 4.01, 5.15], [11.36, 2.69, 12.13], [8.11, 8.47, 9.75], [2.72, 8.77, 7.65], [6.3, 10.34, 7.76], [8.79, 2.7, 0.02], [14.37, 7.41, 11.16], [12.67, 8.33, 2.68], [10.64, 0.29, 9.07], [12.35, 1.13, 10.58], [8.92, 3.32, 7.45], [7.93, 0.69, 0.84], [5.05, 8.35, 7.48], [4.18, 9.65, 4.39], [5.25, 11.7, 4.36], [14.81, 7.85, 5.51], [2.06, 7.13, 14.81], [1.81, 8.04, 11.26], [11.95, 6.52, 1.24], [0.5, 1.72, 5.5], [14.47, 2.68, 2.4], [11.19, 14.5, 0.02], [14.79, 9.44, 2.61], [13.18, 5.2, 14.55], [4.31, 14.82, 13.84], [12.69, 11.92, 2.78], [11.12, 2.02, 14.43], [8.29, 10.07, 6.54], [3.59, 9.65, 2.1], [11.39, 7.17, 11.76], [14.08, 1.85, 9.13], [14.08, 5.08, 11.06], [0.36, 10.06, 4.87], [12.63, 3.25, 0.95], [1.19, 4.52, 12.14], [9.24, 2.85, 11.17], [3.55, 11.98, 1.51], [1.25, 1.14, 10.14], [0.71, 5.24, 14.36], [5.57, 7.94, 5.23], [5.71, 12.63, 1.05], [6.93, 2.72, 3.18], [12.17, 4.94, 12.39], [1.65, 2.24, 12.16], [1.77, 8.15, 2.03], [2.46, 10.3, 5.88], [13.65, 14.62, 12.0]], "Te": [[11.86, 14.29, 2.47], [5.05, 5.63, 4.36], [2.28, 13.49, 14.7], [9.05, 5.05, 5.64], [1.56, 6.56, 3.96], [14.12, 0.23, 7.14], [13.16, 8.34, 13.22], [7.65, 3.73, 12.86], [2.54, 9.99, 9.86], [4.7, 1.55, 2.77], [10.84, 12.64, 8.49], [14.72, 1.35, 13.74], [9.81, 8.64, 7.9], [0.72, 0.53, 3.28], [6.51, 2.58, 7.21], [13.66, 4.3, 8.68], [4.01, 2.31, 12.96], [3.21, 13.06, 3.75], [0.69, 13.56, 10.7], [8.43, 0.67, 10.21], [9.25, 12.46, 6.16], [6.24, 6.83, 9.08], [8.91, 13.59, 14.43], [4.43, 6.23, 0.1], [7.91, 8.62, 4.5], [5.87, 11.35, 13.68], [3.3, 1.13, 8.68], [10.97, 10.16, 2.17], [1.02, 6.91, 7.66], [8.7, 0.93, 3.27], [12.35, 7.49, 5.1], [13.89, 3.65, 4.69], [13.48, 11.86, 5.25], [9.42, 4.71, 9.48], [7.77, 4.46, 1.56], [9.8, 7.27, 0.32], [7.08, 10.76, 10.08], [12.41, 12.89, 13.3], [5.65, 8.55, 1.07], [10.74, 1.66, 6.92], [8.99, 7.92, 12.09], [2.46, 2.82, 6.66], [11.39, 4.54, 2.75], [14.59, 11.45, 1.19], [1.71, 3.63, 1.24], [5.56, 12.64, 6.8], [2.77, 12.49, 7.23], [12.52, 8.06, 9.59], [5.55, 13.62, 12.04], [7.28, 11.86, 2.87], [3.05, 5.84, 10.98], [2.06, 9.26, 13.45]]}}, "density": {"method": "The volume that VASP's r²SCAN+rVV10 gave after the learned potential's quench.", "known_error": "It was about 4% under the measured density in 32 chalcogenide glasses and films.", "g_per_cm3": 4.06}, "thermal_conductivity": {"method": "Calculated by the harmonic theory of Allen and Feldman, in r²SCAN+rVV10 without spin, by our plane-wave PAW DFT code. That relaxed the cell's atoms again at its volume, to 0.003 eV/Å, and found its force constants by perturbation theory, at 300 eV and Γ. They were interpolated to 4×4×4 wavevectors, with the long-ranged forces of the Born charges. A mode's diffusivity sums its couplings to the others by the heat flux, and we gave that sum's delta function a Gaussian's standard deviation of 0.46 meV, which is four spacings of the lower half of the modes. The modes have Bose–Einstein statistics, and the structure is frozen at every temperature. Anharmonicity, the long free paths of sound waves, any electrons' heat and a film's interfaces are left out.", "known_error": "It usually reads low, and it failed its check on changes. For about 35 chalcogenide glasses and films at room temperature, it gave a median of about 0.75 of the measured value, and 0.6 to 1.15 for eight in ten. Most bulk selenides read about 0.7, as did Ge₂Sb₂Te₅, the best-measured film, while one laboratory's films and two Te-rich glasses mostly read high. It followed the changes among bulk Ge–Ga–Se glasses, but among like tellurides it did worse than assuming none. Other temperatures are unchecked, and many such glasses soften or crystallise below 600 K.", "at_300_k_w_per_m_k": 0.131, "along_x_y_and_z_at_300_k_w_per_m_k": [0.127, 0.118, 0.149], "by_temperature_w_per_m_k": {"100 K": 0.11, "150 K": 0.12, "200 K": 0.126, "250 K": 0.129, "300 K": 0.131, "400 K": 0.134, "500 K": 0.135, "600 K": 0.136}}, "dielectric_response": {"method": "Perturbation theory in r²SCAN+rVV10 by our DFT code, on one shifted k-point, with the ions' part from the harmonic modes at Γ. One soft mode can dominate that part in a cell.", "known_error": "These weren't checked against measurements, and defect levels in a quenched cell's gap can inflate them. In 99 chalcogenide cells the electronic constant was a median 6% above that of a method in VASP, and the static one 9%. In this cell, the program warned that the k-points may be too few for this response.", "electronic_dielectric_constant": 9.15, "static_dielectric_constant": 11.1, "mean_born_charges_e": {"Si": 0.97, "Te": -0.89}}, "run_times": ["r²SCAN+rVV10 relaxation, perturbation theory with a field and Allen–Feldman sums in our DFT code (100 atoms): 820 s on 16 vCPUs (AMD EPYC)."]}